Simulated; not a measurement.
{"formula": "RbNa2MoO4", "space_group": "I-42m", "property": "orbital make-up of the electronic states", "method": {"name": "r²SCAN+U (U = 2.7 eV on Mo), with Löwdin's projections of the states", "program": "our DFT code", "known_error": "In our tests on eleven compounds of Cr to Ni, VASP's U, which acts on other orbitals than our DFT code's, gave the d states 1 to 9 points more of the valence edge, in one made the lowest empty state another band's, and moved the d states' centre up by up to 0.4 eV and the anion's p down by up to 0.6 in the five where those were compared, while another choice of orbitals often changes a share by 10 to 60% of itself."}, "notes": ["Our DFT code projects the states on free atoms' orbitals, made orthogonal by Löwdin's method, and our own script averages over energy, so counts and shares are approximate.", "A shell's centre is the mean energy of the middle 80% of its filled states, over all its element's atoms, and its marks are the means around their 10% and 90% points. Its count includes its share of the bonds, so a formally empty shell has one too.", "What a shell has below the lowest energy that is counted, as in the 2s bands of N, O and F, is left out, so its count can be short.", "Energies are from the valence-band top, and states are counted down to −12 eV, or −17 for Rb 4p. A shell may have gaps between its marks, so its centre is a mean and needn't be a level. Weight in a distant band can pull a mark far out, and the centre too.", "The U lowers the filled states of the shell that it acts on and raises the empty ones, so these figures depend on its size.", "The shares of the highest filled and the lowest empty state are means over any states that are degenerate with them. Those within 0.3 eV can differ, since a flatter band nearby can outweigh that state.", "The rest of the states lies in shells that aren't named, such as most elements' outer s, or in no orbital, as between the atoms. At the lowest empty state it is so large that the named shells are a poor description. Most metals' empty p shells aren't projected on, so their neighbours' counts and shares take in part of that weight.", "These states are calculated without spin–orbit coupling, which would split Rb 4p.", "The remaining notes are on the crystal's structure and ground state.", "The gap in r²SCAN+U may be too narrow, but a U on Mo or W can also open a gap in a crystal that is really a metal.", "r²SCAN+U can choose the wrong magnetic order, or give one to a crystal that really has none.", "A U can give moments to a compound with one d electron that really has none, as it does the metal SrVO₃, and VO₂, whose ions really pair."], "caution": "The crystal's structure or ground state is in some doubt; see the notes after the results.", "structure": {"cell": {"a": 5.9, "c": 7.661}, "sites": [["Rb", "2a", 0, 0, 0], ["Na", "4d", 0, 0.5, 0.25], ["Mo", "2b", 0, 0, 0.5], ["O", "8i", 0.1758, 0.1758, 0.3539]], "relaxed_in": "r²SCAN+U (U = 2.7 eV on Mo)", "starting_structure": "a calculated one from the Alexandria database"}, "values": {"filled_shells": {"Rb 4p": {"electrons_per_atom": 5.9, "centre_eV": -11.99, "lower_mark_eV": -12.1, "upper_mark_eV": -11.9}, "Mo 4d": {"electrons_per_atom": 3.7, "centre_eV": -5.62, "lower_mark_eV": -6.6, "upper_mark_eV": -1.6}, "O 2p": {"electrons_per_atom": 5.0, "centre_eV": -4.52, "lower_mark_eV": -6.0, "upper_mark_eV": -3.5}}, "shares_within_0.3_eV_of_the_valence_band_top_percent": {"O 2p": 47, "Mo 4d": 47, "the rest": 6}, "shares_within_0.3_eV_of_the_conduction_band_bottom_percent": {"Mo 4d": 55, "O 2p": 32, "the rest": 13}, "shares_of_the_highest_filled_state_percent": {"O 2p": 50, "Mo 4d": 47, "the rest": 3}, "shares_of_the_lowest_empty_state_percent": {"Mo 4d": 27, "O 2p": 16, "the rest": 56}}, "ground_state": {"method": "r²SCAN+U", "program": "our DFT code", "energy_above_hull_meV_per_atom": 50, "magnetic_order": "antiferromagnetic"}, "notes_on_the_results": {"notes": ["The highest energy at which Rb 4p holds most of the states is −11.88 eV, and the next band begins 4.95 eV above that.", "The remaining notes are on the crystal's structure and ground state.", "The electrons with a U may settle in several states, and this is the lowest that a search found in this cell."]}, "run_times": {"this_property": ["Our DFT code, r²SCAN+U single point with density of states (16 atoms, 100 k-points, 800-point k-mesh for the density of states, spin-polarised): 76 s on 16 vCPUs (Intel Xeon)."]}}